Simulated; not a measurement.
{"step": "Ti(CH3CH(CH3)O)4* → Ti(CH3CH(CH3)O)3(CH3C(CH3)O)* + H*", "covered_by": "H*, 24 in the cell, or 13.2 a nm²", "face": "C54-TiSi₂(111)", "about": "Part of a network of reactions for the thermal atomic layer deposition of TiSi2 on itself. The slab was cut from the crystal at rev-vdW-DF2's lattice (a = 4.805, b = 8.267, c = 8.541 Å), and is 6.9 Å thick, with its lowest 42% of atoms held and Si outermost. In rev-vdW-DF2 it had the lowest surface energy of 26 endings of 9 low-index faces that aren't polar, each in its smallest cell, at chemical potentials midway between those of the film's equilibria with its two neighbouring solids. In rev-vdW-DF2's tests of this slab with Cl, CO and an adatom, a finer k-mesh than the energies' moved an energy of adsorption by up to 0.01 eV (1.1%), a wider cell (where the site was the same) by 0.006 eV (0.5%), and more held layers by 0.04 eV (3.5%), where the percentages are of those energies' mean size. The film is taken to be this form of the crystal, though it may grow in another, or be amorphous.", "method": "Plane-wave PAW DFT in our DFT code. rev-vdW-DF2 made the structures and vibrations, from starts that learned potentials proposed, and r²SCAN+rVV10, optB88-vdW and RPBE are single points on those structures. optB88-vdW is close kin to rev-vdW-DF2, so their agreement shows little. RPBE has no dispersion, so it binds large fragments too weakly, to the slab and to each other. A star marks what is adsorbed. Energies are electronic, with no zero-point energy unless they say so. PET-MAD ran with D3 dispersion. The slab is Ti32Si64, with its lowest 40 atoms held, in a cell of 1.82 nm² by 27.5 Å, with a dipole correction. Its k-mesh is 2×2 shifted for structures and 2×2 shifted for energies, which are extrapolated from a Gaussian smearing of 0.2 eV. Each energy had a search for lower electronic states. rev-vdW-DF2's also tested for a magnet, and the other methods have spin only where it found one. In a bond or a structure the slab's atoms are marked (s) and the layer's (l), and z is from the slab's highest atom under the layer alone. Atoms count as bonded within 1.22 times the sum of their covalent radii plus 0.1 Å, and hollows of different stacking aren't told apart. Wavenumbers are with the slab held still, so by the reduced mass the stretch of a bond to one of its atoms is too low, by up to about half where that atom is much the lighter. The layer is held still too, so the stretch of a heavy atom's bond to one of its light atoms can be several times too low. The layer's copies are spectators, and whatever the equation names is added to them. Every structure has that same count, which stay whole on the slab but are arranged anew, and its energy is taken against the layer alone, as its own search arranged it, which needn't be the lowest way. What is added can squeeze the spectators into the rest of a small cell, which can cost more than on a wide face at this coverage. Only a metal atom that is added, bare or in a complex, may bond to spectators, and not if one of its ligands is their like. Any other bond to one counts as another species, and so as another step. Whether such a layer would form, or last at a process's temperature, isn't tested here. Each reactant and product is at its lowest found, in a cell of its own with the whole layer. But Ti(CH3CH(CH3)O)4* was sought by landing the free molecule, so a lower form may lie behind a barrier. A path may pass through such a form, and the values still count from the given one.", "the_layer_alone_in_rev-vdW-DF2": {"copies_by_their_bonds": {"H to 1 Si and 1 Ti": 18, "H to 1 Si": 5, "H to 1 Si and 2 Ti": 1}, "it_rebuilds_the_face": "It moves atoms of the slab by up to about 1.4 Å."}, "search": "The learned potential PET-MAD began 18 scans and 40 guesses with the bonds half made, tried tops in 112 further arrangements of the spectators, and refined the lowest. DFT tried 3 of its lowest paths, and a lower one may exist. Moves between sites, of the spectators too, are taken to be faster than the step.", "known_errors": ["Against 15 barriers of small molecules on Ru, Rh, Ir and NiAl, derived from measurements (three are those of functionals that match molecular beams, one of them RPBE), the mean absolute error was 0.41 eV (46% of the mean size) in rev-vdW-DF2, 0.50 (55%) in r²SCAN+rVV10, 0.35 (39%) in optB88-vdW and 0.16 (18%) in RPBE. On average rev-vdW-DF2 put the 7 from the gas 0.56 eV (77%) too low, the 5 splittings on the surface 0.29 eV (31%) too low and the 3 recombinations 0.28 eV (22%) too high. In rev-vdW-DF2, 29 differences between them of over 0.2 eV (0.87 on average) were 58% off, and 86% had the right sign. So rev-vdW-DF2 missed our pass mark (0.2 eV and 25%, with differences under 50% off and 85% right in sign). RPBE met it. Trends between faces are barely tested. No measured case had a halogen, a precursor or a large ligand, or was on Mo or a silicide.", "In all 26 whole reactions that were checked against tabulated enthalpies (of metal halides, carbonyls and RuO₄), all four methods put the way from the gaseous precursor to the film too far uphill, by a mean 1.6 to 1.9 eV a molecule (47% to 57% of the mean size). Their spread doesn't show this error, and how it's shared among the steps is unknown.", "That check is of clean faces. Among spectators only two values were checked, water's binding among O on Ru and CO's barrier to burning among O on Rh (with 0.44 of a layer, against the measured 0.5), and the mean absolute error was 0.18 eV (20% of the mean size) in rev-vdW-DF2, 0.33 (37%) in r²SCAN+rVV10, 0.18 (21%) in optB88-vdW and 0.27 (30%) in RPBE. These are too few for a pass.", "A lower arrangement may exist. A fragment that is no step's reactant has seldom had such a start.", "Of 161 random states and tops on covered faces, a search twice as long from another seed found one lower by over 0.1 eV for 29 (18%), by 1.12 eV at most, and only a higher one for 25. It found one for 1 of the 2 that had none.", "In 14 random cases with no spin in the narrower cells, VASP's r²SCAN+rVV10 gave the saddles' heights over their two ends within 0.008 eV of this program's on average (1.0% of their mean size), and 0.04 eV at worst."], "outcome": "The top is a saddle that was converged on DFT's forces, with a negative curvature along its mode. DFT relaxations from its two sides gave the structures before and after it. Those could stop at 0.05 eV/Å, so either may be a shelf and no true minimum.", "top_above_the_reactants_eV": {"covered": {"rev-vdW-DF2": 1.72, "r²SCAN+rVV10": 1.84, "optB88-vdW": 1.81, "RPBE": 1.98, "range": "0.26 eV, 14% of their mean size (0.12 eV without RPBE)"}, "clean": {"rev-vdW-DF2": 1.15, "r²SCAN+rVV10": 1.21, "optB88-vdW": 1.22, "RPBE": 1.64}}, "top_above_the_free_molecule_eV": {"covered": {"r²SCAN+rVV10": -0.01, "optB88-vdW": -0.4, "RPBE": 2.62, "signs": "differ, but only by RPBE's"}, "clean": {"rev-vdW-DF2": -0.77, "r²SCAN+rVV10": -0.87, "optB88-vdW": -0.95, "RPBE": 1.95}}, "rise_of_the_top_from_the_clean_face_eV": {"r²SCAN+rVV10": 0.86, "optB88-vdW": 0.55, "RPBE": 0.67, "signs": "agree"}, "entrance": "PET-MAD pressed the molecule through the layer onto the slab and lifted it off in several ways, and DFT relaxed only the highest point of the lowest one or two, with the height of its centre held and springs that keep its bonds from stretching far, which can raise it. A point whose layer then moved by over 0.8 Å is passed over, so the easiest way in may be lower. It lay 3.3 Å from the slab, and at -0.54 eV against the free molecule in rev-vdW-DF2. So no clear barrier over the gas was seen, but the potential may hide one further in.", "rates": {"about": "By transition-state theory, at kT/h over the highest in free energy of the top and the two sides, with no tunnelling, diffusion or count of equivalent paths. Where two fragments meet, a constant is per site, and is to be multiplied by both coverages. The adsorbate's atoms vibrate harmonically on a rigid slab, with imaginary modes and those under 50 cm⁻¹ raised to that, which understates the entropy of what is loosely bound. They leave out the layer's own vibrations and the entropy of its arrangements. The products apart have no energy here, so no rise to them is counted.", "°C": [200, 300, 400], "forward": {"rev-vdW-DF2_zero_point_change_to_the_top_eV": -0.24, "rev-vdW-DF2_prefactor_over_the_top_at_300_°C_per_s": "1.2e+13", "log10_rate_constant_per_s": {"rev-vdW-DF2": [-2.8, 0.1, 2.1], "r²SCAN+rVV10": [-4.1, -1.0, 1.2], "optB88-vdW": [-3.7, -0.7, 1.4], "RPBE": [-5.5, -2.2, 0.2], "range": [2.7, 2.3, 1.9], "range_without_RPBE": [1.3, 1.1, 0.9]}}, "from_the_gas": {"about": "Of an ideal gas that is trapped at every collision, and then either leaves or takes this step, on 15 sites a nm². It assumes a free way to where the path begins, which may be a ready hole in the layer, so the real chance may be orders of magnitude lower.", "collisions_per_site_and_s_at_10_Pa": [4800.0, 4400.0, 4000.0], "log10_chance_per_collision_if_the_way_in_is_free": {"rev-vdW-DF2": [-4.6, -5.2, -5.5], "r²SCAN+rVV10": [-7.0, -7.2, -7.2], "optB88-vdW": [-2.9, -3.8, -4.4], "RPBE": [-35.0, -30.3, -26.9], "range": [32.1, 26.5, 22.5], "range_without_RPBE": [4.1, 3.4, 2.8]}}}, "in_rev-vdW-DF2": {"apart": {"Ti(CH3CH(CH3)O)4*": "Ti to 2 Si and 1 Ti; O to 1 Si (×2); Ti to a spectator's H (×2)", "H*": "H to 1 Si"}, "along_the_path": {"before": {"eV_against_the_top_on_the_structures_mesh": -1.69, "parting_C28–H29_Å": 1.1, "bonded": "Ti to 2 Si and 1 Ti; O to 1 Si (×2); Ti to a spectator's H (×2)"}, "top": {"eV_against_the_top_on_the_structures_mesh": 0.0, "parting_C28–H29_Å": 2.05, "bonded": "Ti to 2 Si and 1 Ti; O to 1 Si (×2); H to 1 Si; Ti to a spectator's H"}, "after": {"eV_against_the_top_on_the_structures_mesh": -0.26, "parting_C28–H29_Å": 3.21, "bonded": "Ti to 2 Si and 1 Ti; O to 1 Si (×2); H to 1 Si and 1 Ti; Ti to a spectator's H (×2)"}}, "at_the_top": {"bonds_to_the_slab_Å": {"Ti1–Ti(s)": [2.92], "Ti1–Si(s)": [2.96, 2.99], "O12–Si(s)": [1.75], "O23–Si(s)": [1.76], "H29–Si(s)": [1.66]}, "own_bonds_Å": {"C2–C6": 1.52, "C6–C8": 1.52, "Ti1–O12": 2.17, "C6–O12": 1.47, "C13–C17": 1.52, "C17–C19": 1.52, "Ti1–O23": 2.12, "C17–O23": 1.47, "C24–C28": 1.5, "C28–C30": 1.49, "Ti1–O34": 1.92, "C28–O34": 1.3, "C35–C39": 1.53, "C39–C41": 1.52, "Ti1–O45": 1.79, "C39–O45": 1.42}, "bader_charge_e": -1.03, "bader_charges_e": {"Ti1": 1.9, "C2": 0.03, "C6": 0.43, "C8": 0.02, "O12": -1.32, "C13": 0.02, "C17": 0.43, "C19": 0.03, "O23": -1.33, "C24": 0.01, "C28": 0.7, "C30": 0.01, "O34": -1.18, "C35": 0.03, "C39": 0.53, "C41": 0.02, "O45": -1.08}, "work_function_eV": {"the_layer_alone": 4.49, "with_it": 3.38}, "wavenumbers_cm-1": "286i 39 45 49 58 70 71 84 89 97 102 106 108 120 128 131 139 151 153 167 177 186 195 205 210 219 220 225 233 246 254 264 303 321 331 335 400 411 414 432 438 445 460 488 570 574 589 597 779 788 795 802 847 877 887 890 900 902 905 913 913 918 919 958 988 1029 1081 1083 1102 1114 1123 1128 1145 1153 1157 1189 1220 1303 1307 1311 1316 1320 1323 1328 1334 1345 1348 1349 1350 1361 1364 1366 1392 1394 1420 1421 1421 1424 1425 1428 1430 1433 1436 1438 1439 1451 1452 1455 2882 2882 2887 2904 2905 2925 2940 2941 2943 2946 2947 2964 2987 3006 3008 3011 3012 3017 3019 3025 3027 3032 3034 3037 3057 3059 3061", "to_the_nearest_spectators_Å": ["Ti1–H(l) 1.89", "H33–H(l) 1.94", "H25–H(l) 2.11"], "structure_Å": "Ti1 0.00 0.00 1.62; C2 2.69 0.45 3.86; H3 2.03 1.32 3.86; H4 2.12 -0.41 4.24; H5 3.53 0.64 4.55; C6 3.26 0.16 2.48; H7 3.88 1.00 2.14; C8 4.09 -1.12 2.46; H9 4.48 -1.32 1.45; H10 4.94 -1.01 3.14; H11 3.48 -1.98 2.77; O12 2.17 0.05 1.49; C13 -3.49 -1.67 2.85; H14 -4.40 -1.72 3.48; H15 -3.67 -2.29 1.96; H16 -2.65 -2.10 3.41; C17 -3.20 -0.23 2.47; H18 -4.08 0.20 1.95; C19 -2.85 0.64 3.66; H20 -2.67 1.68 3.35; H21 -3.68 0.64 4.38; H22 -1.95 0.26 4.17; O23 -2.11 -0.19 1.50; C24 -0.54 4.03 2.97; H25 -1.60 3.74 2.90; H26 -0.27 4.08 4.05; H27 -0.41 5.04 2.56; C28 0.36 3.05 2.30; H29 0.13 3.38 0.28; C30 1.79 3.44 2.17; H31 2.25 3.53 3.17; H32 1.88 4.44 1.70; H33 2.38 2.73 1.58; O34 0.01 1.80 2.27; C35 0.02 -2.37 4.98; H36 0.38 -3.22 5.57; H37 -1.08 -2.35 5.04; H38 0.41 -1.45 5.42; C39 0.46 -2.51 3.52; H40 1.57 -2.57 3.49; C41 -0.10 -3.76 2.85; H42 -1.20 -3.76 2.86; H43 0.24 -3.81 1.81; H44 0.26 -4.66 3.37; O45 0.08 -1.36 2.80; Ti(s) 0.01 -0.06 -1.30; Si(s) -2.30 -0.49 -0.23; Si(s) 2.28 0.47 -0.20; Si(s) 0.43 2.48 -1.09; H(l) 0.31 -1.15 0.15; H(l) 3.13 1.82 0.03; H(l) -2.48 2.69 1.30"}}, "notes": ["In RPBE the reactant lies above the free molecule at this structure, so barriers and rates from that state mean little there."], "doubts": ["Some of these results are doubtful; see the notes after them."], "notes_on_the_results": {"doubts": ["Ti(CH3CH(CH3)O)4*, with the layer, moves an atom of the slab by about 1.39 Å, so it doesn't simply lie on the face as that was cut.", "H*, with the layer, moves an atom of the slab by about 1.39 Å, so it doesn't simply lie on the face as that was cut.", "The top, with the layer, moves an atom of the slab by about 1.38 Å, so it doesn't simply lie on the face as that was cut."]}, "run_times": ["a search for a fragment's layers with the learned potential PET-MAD (139 atoms): 2,913 s on 16 vCPUs (AMD EPYC).", "anneals by molecular dynamics, and relaxations with a learned potential, and not DFT (120 atoms): 164 s on one shared H100.", "relaxations with a learned potential, and not DFT (120 atoms): 1 s on one shared H100.", "rev-vdW-DF2 relaxation of a slab in our DFT code, 5 runs (120 atoms): 75 to 301 s each on 16 vCPUs (AMD EPYC, Intel Xeon).", "rev-vdW-DF2 single point on a slab in our DFT code, with a search for lower electronic states, 4 runs (120 to 165 atoms): 47 to 1,017 s each on 16 vCPUs (AMD EPYC, Intel Xeon).", "a search for a fragment's poses with the learned potential PET-MAD (141 atoms): 2,427 s on 16 vCPUs (Intel Xeon).", "a search for a step's saddles with the learned potential PET-MAD, 2 runs (141 to 165 atoms): 3,275 to 4,389 s each on 16 vCPUs (AMD EPYC, Intel Xeon).", "a search for a fragment's poses among spectators with the learned potential PET-MAD (165 atoms): 3,457 s on 16 vCPUs (AMD EPYC).", "rev-vdW-DF2 search for a saddle and its ends in our DFT code, with the learned potential PET-MAD choosing the steps (165 atoms): 1,777 s on 16 vCPUs (AMD EPYC).", "r²SCAN+rVV10 single point on a slab in our DFT code, with a search for lower electronic states, 2 runs (120 to 165 atoms): 116 to 237 s each on 16 vCPUs (AMD EPYC).", "optB88-vdW single point on a slab in our DFT code, with a search for lower electronic states, 2 runs (120 to 165 atoms): 61 to 78 s each on 16 vCPUs (AMD EPYC, Intel Xeon).", "RPBE single point on a slab in our DFT code, with a search for lower electronic states, 2 runs (120 to 165 atoms): 35 to 38 s each on 16 vCPUs (AMD EPYC, Intel Xeon).", "rev-vdW-DF2 force constants of an adsorbate by finite differences in our DFT code, 8 runs (165 atoms): 744 to 2,913 s each on 16 vCPUs (AMD EPYC, Intel Xeon)."]}